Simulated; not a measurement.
{"formula": "Ta5VC6", "space_group": "C2/m", "property": "vacancy", "of": {"defect": "C vacancy", "site": ["C", "8j", 0.2488, 0.3339, 0.7489], "charge": 0}, "method": {"name": "r²SCAN supercell, relaxed in a fixed cell", "program": "dft", "known_error": "In 25 pure metals the vacancy's energy was 0.3 eV from the measured one on average and up to 1.1 eV off; no alloy or metallic compound was checked, and of magnetic compounds only two oxides, whose O vacancies were 0.3 and 0.9 eV too high."}, "notes": ["It is in an antiferromagnetic supercell of 72 atoms that repeats every 9.4 Å.", "An element's sites are numbered in the order in which the structure lists them.", "The values leave out spin–orbit coupling.", "The remaining notes are on the crystal's structure and ground state.", "r²SCAN can give a metal moments that are too large, or that the real one lacks, and can choose the wrong order."], "caution": "Some of these results are doubtful; see the notes after them.", "values": {"formation_energy_with_its_atom_put_in_its_element_eV": 0.39, "the_same_with_no_atom_moved_eV": 0.78, "element_as": "graphite (space group P6_3/mmc)", "change_of_net_moment_muB": 0.4}, "structure": {"cell": {"a": 5.424, "b": 9.405, "c": 5.418, "beta": 109.38}, "sites": [["Ta", "2a", 0, 0, 0], ["Ta", "4g", 0, 0.337, 0], ["Ta", "4h", 0, 0.1658, 0.5], ["V", "2d", 0, 0.5, 0.5], ["C", "4i", 0.2518, 0, 0.7478], ["C", "8j", 0.2488, 0.3339, 0.7489]], "relaxed_in": "r²SCAN", "starting_structure": "a calculated one from the Alexandria database"}, "ground_state": {"method": "r²SCAN", "program": "dft", "energy_above_hull_meV_per_atom": 19, "magnetic_order": "antiferromagnetic"}, "notes_on_the_results": {"notes": ["Of the sites that DFT relaxed, the cheapest is C2.", "Relaxing moves the nearest atoms: 1 V by 0.15 Å outwards; 5 Ta by 0.07 Å outwards on average.", "A learned potential (PET-OMat) gave DFT its first guesses, and found no other low minimum by pushing the atoms around this vacancy. Also relaxed: another C2, 0.06 eV higher (its largest move is V's 0.16 Å); C1, 0.23 eV higher (its largest move is V's 0.16 Å). Part of that comparison is only on the relaxation's coarser k-points.", "The crystal lies above a mixture that has elemental C, so C's chemical potential in it may be above the element's, which would raise the energy by as much."]}, "run_times": {"this_property": ["The learned potential PET-OMat, relaxations of a supercell with a vacancy (71 atoms, 3 defect positions): 49 s on 16 vCPUs (AMD EPYC).", "r²SCAN relaxation in a fixed cell, 4 runs (3×3×3 k-mesh, spin-polarised): from 83 s (71 atoms, 5 steps) to 5.1 min (71 atoms, 7 steps) on 16 vCPUs, summing to 13 min.", "r²SCAN single point, 7 runs (spin-polarised): from 20 s (24 atoms, 81 k-points) to 20 min (71 atoms, 180 k-points) on 16 vCPUs, summing to 44 min.", "Together these used 15 vCPU-hours.", "Its runs, timed or not, include those on the perfect crystal, but not any shared ones behind its element's energy."]}}